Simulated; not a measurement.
{"formula": "Co10SnB3", "space_group": "Fm-3m", "property": "electric field gradients and quadrupole couplings", "method": {"name": "r²SCAN", "program": "dft", "known_error": "In our tests on 74 crystals, none a known magnet or with a U, 83 quadrupole couplings lay typically 10% from the measured ones, but small ones can be far off, and in four salts with nearly degenerate d orbitals Fe's Mössbauer splittings were mostly 1.6 to 3 times too large."}, "notes": ["The gradients are for atoms at rest. Vzz is the tensor's principal value of largest size. A coupling is the size of eQVzz/h, for the isotope's tabulated quadrupole moment Q (Stone, IAEA, INDC(NDS)-0833, 2021). A site's number counts its element's sites in the structure's order.", "Spin–orbit coupling is left out, which can move the gradients at and beside Sn. In our tests it moved some heavy elements' by next to nothing, and Bi's in Bi₂Se₃ by over half.", "The gradients are those of the magnetic state, whose order, uneven filling of the orbitals or slight distortion can give a site a gradient or an asymmetry that the structure's symmetry forbids. Where it makes a site's atoms differ, the largest is given. An NQR line leaves out the hyperfine field of that order, which would split it.", "The remaining notes are on the crystal's structure and ground state.", "r²SCAN puts the magnetic metals Cr, Fe and Co too low in energy beside many of their compounds, so one that has been made can seem unstable, most of all where that element is among its competing phases. r²SCAN puts grey tin, the reference for Sn, about 0.1 eV per atom too far below white tin, the metal (against the real difference in Mehl et al., arXiv:2010.07168). So a metal's formation energy can be about 0.1 eV too high for each Sn atom, as our fit to measured intermetallics also finds, with a wide scatter. That changes its energy above the hull only where elemental Sn is a competing phase.", "r²SCAN can give a metal moments that are too large, or that the real one lacks, and can choose the wrong order."], "caution": "Some of these results are doubtful; see the notes after them.", "structure": {"cell": {"a": 10.462}, "sites": [["Co", "32f", 0.3853, 0.3853, 0.3853], ["Co", "48h", 0, 0.1685, 0.1685], ["Sn", "8c", 0.25, 0.25, 0.25], ["B", "24e", 0.276, 0, 0]], "relaxed_in": "r²SCAN", "starting_structure": "a calculated one from the Alexandria database"}, "values": {"sites": {"Co1": {"Vzz_1e21_V_per_m2": 0.59, "asymmetry": 0.0, "isotope": "59Co", "quadrupole_coupling_size_MHz": 5.99, "highest_NQR_line_MHz": 1.28}, "Co2": {"Vzz_1e21_V_per_m2": 7.41, "asymmetry": 0.89, "isotope": "59Co", "quadrupole_coupling_size_MHz": 75.3, "highest_NQR_line_MHz": 14.8}, "Sn": {"Vzz_1e21_V_per_m2": 0.0}, "B": {"Vzz_1e21_V_per_m2": 0.19, "asymmetry": 0.0, "Vzz_axis": "along ⟨100⟩", "isotope": "11B", "quadrupole_coupling_size_MHz": 0.188, "highest_NQR_line_MHz": 0.094}}}, "ground_state": {"method": "r²SCAN", "program": "dft", "energy_above_hull_meV_per_atom": 81, "magnetic_order": "ferromagnetic"}, "notes_on_the_results": {"notes": ["Among the atoms of B, Vzz lies along 3 different directions.", "By Löwdin's projections, B's p orbital along the axis of Vzz holds 0.98 electrons, and the two across it 1.00 each on average. These counts move charge from anions to cations, so they compare only between sites with like neighbours, and to about 0.03 electron. In our tests an imbalance of under 0.2 electron followed the gradient poorly.", "At Co1 and Co2, a coarser mesh of k-points may change the gradient by up to a quarter, or by 0.04 × 10²¹ V/m² where it is small.", "Where the asymmetry is near 1, Vzz's sign and axis say little."]}, "run_times": {"this_property": ["r²SCAN single point with electric field gradients, 2 runs (28 atoms, spin-polarised): 20 s (6×6×6 k-mesh) and 26 s (7×7×7 k-mesh) on 16 vCPUs (AMD EPYC).", "r²SCAN single point (28 atoms, 7×7×7 k-mesh, spin-polarised): 35 s on 16 vCPUs (AMD EPYC).", "Together these used 22 vCPU-minutes."]}}